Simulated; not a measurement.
{"formula": "YScSbSe", "space_group": "R3m", "property": "Mössbauer parameters", "of": {"nucleus": "121Sb"}, "method": {"name": "r²SCAN+rVV10", "program": "dft", "known_error": "In our tests its isomer shifts missed 16 measured ones by 0.5 mm/s on average, and its quadrupole couplings missed 83 measured ones of various elements, three of them Sb's, by 10% in the median."}, "notes": ["The parameters are for atoms at rest. Velocities are for the γ ray of 37.13 keV. The coupling is eQVzz, for the ground level's tabulated quadrupole moment Q of −543 mb (Stone, IAEA, INDC(NDS)-0833, 2021).", "The hyperfine field rests on the calculated magnetic order, leaves out its orbital and dipolar parts, and isn't given as a value. At Sb in Pd₂MnSb it was 15% too large (Phys. Rev. C 13, OSTI 7362589).", "The isomer shift is against InSb, from the density at the nucleus by a straight line that is fitted to the measured shifts of 16 sites. In our tests that line put InSb itself at +0.47 mm/s, and not at zero. How well it ranks similar crystals hasn't been tested.", "Spin–orbit coupling is left out, which can move the gradients at and beside Sb. In our tests it moved some heavy elements' by next to nothing, and Bi's in Bi₂Se₃ by over half.", "The gradients are those of the magnetic state, whose order, uneven filling of the orbitals or slight distortion can give a site a gradient or an asymmetry that the structure's symmetry forbids."], "caution": "The crystal's structure or ground state is in some doubt; see the notes after the results.", "structure": {"cell": {"a": 4.025, "c": 21.189}, "sites": [["Y", "3a", 0, 0, 0], ["Sc", "3a", 0, 0, 0.1774], ["Sb", "3a", 0, 0, 0.7614], ["Se", "3a", 0, 0, 0.581]], "relaxed_in": "r²SCAN+rVV10", "starting_structure": "a calculated one from the Alexandria database"}, "values": {"sites": {"Sb": {"isomer_shift_mm_per_s": 1.4, "quadrupole_coupling_mm_per_s": 0.25, "Vzz_1e21_V_per_m2": -0.57, "asymmetry": 0, "Vzz_axis": "along c", "contact_hyperfine_field_T": null}}}, "ground_state": {"method": "r²SCAN+rVV10", "program": "dft", "energy_above_hull_meV_per_atom": 104, "magnetic_order": "ferromagnetic", "kind_of_order_is_decided_in_this_method": false}, "notes_on_the_results": {"notes": ["At Sb the calculation gives a contact hyperfine field of −1.3 T, counted as positive along the crystal's net spin moment.", "By Löwdin's projections, Sb's valence shell holds 1.55 s and 3.98 p electrons, of which the p orbital along the axis of Vzz holds 1.36 electrons, and the two across it 1.31 each on average. These counts move charge from anions to cations, so they compare only between sites with like neighbours, and to about 0.03 electron. In our tests an imbalance of under 0.2 electron followed the gradient poorly. In a few test crystals an s electron was worth about −19 mm/s of shift, and a p electron +1.", "The remaining notes are on the crystal's structure and ground state.", "The magnetic order is undecided, since a rougher run with opposed spins, which are slight within the atomic spheres, ended near or below parallel spins and wasn't followed up. DFT often gives a metal weak moments that the real one lacks, so this one's may not be real."]}, "run_times": {"this_property": ["r²SCAN+rVV10 single point with electric field gradients, 2 runs (4 atoms, spin-polarised): 44 s (4,000 k-points) and 3.0 min (10,976 k-points) on 16 vCPUs.", "r²SCAN+rVV10 single point (4 atoms, 2,704 k-points, spin-polarised): 72 s on 16 vCPUs (Intel Xeon).", "Together these used 78 vCPU-minutes."]}}